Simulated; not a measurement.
{"formula": "Na2MnAuBr6", "space_group": "P1", "property": "Bader charges", "method": {"name": "r²SCAN+U+rVV10 (U = 1.7 eV on Mn), with Bader's analysis of the density", "program": "our DFT code", "known_error": "In our tests on over 100 crystals, our DFT code's and VASP's mean charges of an element differed by 0.01 e in the median, and by about 0.3 e at most, in perchlorates, where our DFT code's match a calculation with all the electrons."}, "notes": ["Sites are numbered by element in the order of the structure's list, and are given only where an element's atoms differ by 0.05 e or more.", "A Bader charge is not an oxidation state: in a salt it's usually smaller, and in an alloy it also counts how the atoms share the space.", "Our own script averages the atoms' charges, and gives any maximum of the density on a bond between two like atoms of a non-metal or metalloid to those atoms.", "The values leave out spin–orbit coupling.", "The remaining notes are on the crystal's structure and ground state.", "In our tests on five chlorides and bromides, the gap in r²SCAN with a U was up to 1.5 eV too narrow.", "r²SCAN+U+rVV10 can choose the wrong magnetic order, or give one to a crystal that really has none."], "caution": "The crystal's structure or ground state is in some doubt; see the notes after the results.", "structure": {"cell": {"a": 7.082, "b": 6.935, "c": 7.221, "alpha": 65.2, "beta": 63.85, "gamma": 65.12}, "sites": [["Na", "1a", 0, 0, 0], ["Na", "1a", 0.4255, 0.4837, 0.5896], ["Mn", "1a", 0.6549, 0.6854, 0.9433], ["Au", "1a", 0.2316, 0.1313, 0.2422], ["Br", "1a", 0.3172, 0.5576, 0.191], ["Br", "1a", 0.4206, 0.0392, 0.7316], ["Br", "1a", 0.5938, 0.8704, 0.2356], ["Br", "1a", 0.7771, 0.4243, 0.7296], ["Br", "1a", 0.854, 0.306, 0.2478], ["Br", "1a", 1.0007, 0.7973, 0.7222]], "relaxed_in": "r²SCAN+U+rVV10 (U = 1.7 eV on Mn)", "starting_structure": "a calculated one from the Alexandria database"}, "values": {"mean_charges_e": {"Na": 0.88, "Mn": 1.41, "Au": 0.27, "Br": -0.57}, "charges_of_unlike_sites_e": {"Br1": -0.57, "Br2": -0.71, "Br3": -0.45, "Br4": -0.62, "Br5": -0.47, "Br6": -0.61}, "mean_basin_volumes_Å3": {"Na": 9.8, "Mn": 11.4, "Au": 28.2, "Br": 36.2}}, "ground_state": {"method": "r²SCAN+U+rVV10", "program": "our DFT code", "energy_above_hull_meV_per_atom": 123, "magnetic_order": "ferromagnetic"}, "notes_on_the_results": {"notes": ["The remaining notes are on the crystal's structure and ground state.", "The crystal's relaxation moved far from the starting structure."]}, "run_times": {"this_property": ["Our DFT code, r²SCAN+U+rVV10 single point with Bader charges (10 atoms, 192 k-points, spin-polarised): 88 s on 16 vCPUs (Intel Xeon)."]}}